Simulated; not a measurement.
{"formula": "TiS2", "space_group": "R-3m", "property": "Seebeck coefficient against doping and temperature", "of": {"carriers": "electrons"}, "method": {"name": "Boltzmann equation at a constant relaxation time, on r²SCAN's bands with spin–orbit coupling and without rVV10", "program": "The DFT code and BoltzTraP2 26.3.1", "known_error": "In our tests on six undoped semimetals at 300 K, it had the wrong sign in four, and missed the measured coefficients by 9 to 177 μV/K. In later tests with the DFT code on ScAs and WSi₂, whose bands overlap by over 1 eV, it had the right signs, and missed their small coefficients by up to 7 μV/K. In our tests on 18 doped crystals with gaps under 1 eV in r²SCAN, it missed 76 measured coefficients by 24 μV/K in the median, and nine in ten by under 100."}, "notes": ["BoltzTraP2 interpolated the bands from 546 k-points that symmetry leaves distinct, and misses further points near the edges by about 1 meV.", "The undoped values hang on the gap, and the coefficient above all on the assumption that electrons and holes have the same relaxation time.", "Each mass is that of one parabolic band with as many electrons and the same conductivity or Seebeck coefficient. Those are of the electrons alone, and count the undoped crystal's own among them.", "The values without an axis are for grains of all orientations side by side.", "While one sign of carrier conducts, the coefficient depends on how the relaxation time changes with energy, and not on its length. The second set of values has scattering in proportion to the density of states, which in doped crystals missed measurements by more, nearly always falling short, and sometimes had the wrong sign.", "Doping only moves the Fermi level in the static crystal's bands, which is crude at 10²¹ per cm³. Phonon drag and polarons are left out, and whether the crystal can be so doped or so heated isn't calculated."], "caution": "Some of these results are doubtful; see the notes after them.", "structure": {"cell": {"a": 3.41, "c": 18.91}, "sites": [["Ti", "3a", 0, 0, 0], ["S", "6c", 0, 0, 0.4076]], "relaxed_in": "r²SCAN+rVV10", "starting_structure": "a calculated one from the Materials Project"}, "values": {"net_doping_per_cm3": [1e+18, 1e+19, 1e+20, 1e+21], "seebeck_coefficient_microvolt_per_K": {"300 K": [40, -320, -211, -75], "600 K": [80, 36, -218, -134], "900 K": [66, 55, -61, -169]}, "seebeck_coefficient_with_scattering_by_density_of_states_microvolt_per_K": {"300 K": [252, 9, -152, -33], "600 K": [161, 162, 34, -74], "900 K": [134, 134, 123, -70]}, "seebeck_coefficient_by_axis_microvolt_per_K": {"a": {"300 K": [65, -313, -212, -77], "600 K": [93, 51, -214, -138], "900 K": [69, 58, -56, -173]}, "c": {"300 K": [-378, -378, -200, -52], "600 K": [-240, -265, -260, -95], "900 K": [10, -10, -143, -126]}}, "conductivity_over_relaxation_time_1e18_per_ohm_m_s": {"300 K": [0.26, 0.46, 4.0, 35], "600 K": [3.0, 2.9, 4.3, 33], "900 K": [8.6, 8.4, 8.1, 31]}, "conductivity_over_relaxation_time_by_axis_1e18_per_ohm_m_s": {"a": {"300 K": [0.37, 0.61, 5.3, 47], "600 K": [4.3, 4.1, 5.9, 45], "900 K": [12, 12, 11, 43]}, "c": {"300 K": [0.043, 0.16, 1.4, 10], "600 K": [0.35, 0.39, 1.2, 8.5], "900 K": [1.2, 1.2, 1.5, 6.9]}}, "undoped_seebeck_coefficient_microvolt_per_K": {"300 K": 127, "600 K": 84, "900 K": 67}, "undoped_seebeck_coefficient_with_scattering_by_density_of_states_microvolt_per_K": {"300 K": 251, "600 K": 161, "900 K": 134}, "undoped_seebeck_coefficient_by_axis_microvolt_per_K": {"a": {"300 K": 147, "600 K": 97, "900 K": 70}, "c": {"300 K": -330, "600 K": -236, "900 K": 12}}, "undoped_conductivity_over_relaxation_time_1e18_per_ohm_m_s": {"300 K": 0.28, "600 K": 3.0, "900 K": 8.6}, "undoped_conductivity_over_relaxation_time_by_axis_1e18_per_ohm_m_s": {"a": {"300 K": 0.4, "600 K": 4.4, "900 K": 12}, "c": {"300 K": 0.036, "600 K": 0.34, "900 K": 1.2}}, "undoped_carriers_of_each_sign_per_cm3": {"300 K": 1.8e+18, "600 K": 2.3e+19, "900 K": 7.5e+19}, "fermi_level_above_the_conduction_band_bottom_eV": {"300 K": [-0.09, -0.05, 0.01, 0.14], "600 K": [-0.12, -0.11, -0.04, 0.12], "900 K": [-0.15, -0.14, -0.1, 0.09]}, "conductivity_mass_in_electron_masses": {"300 K": [0.69, 0.69, 0.71, 0.81], "600 K": [0.77, 0.77, 0.78, 0.86], "900 K": [0.86, 0.86, 0.87, 0.93]}, "seebeck_mass_in_electron_masses": {"300 K": [2.2, 2.2, 2.3, 2.6], "600 K": [2.4, 2.4, 2.5, 2.6], "900 K": [2.6, 2.6, 2.6, 2.6]}, "highest_power_factor_over_relaxation_time_1e10_W_per_m_K2_s": {"300 K": 21, "600 K": 59, "900 K": 88}, "doping_at_that_power_factor_per_cm3": {"300 K": 3e+20, "600 K": 1e+21, "900 K": 1e+21}, "seebeck_coefficient_at_that_power_factor_microvolt_per_K": {"300 K": -126, "600 K": -134, "900 K": -169}, "gap_of_these_bands_eV": 0.14}, "ground_state": {"method": "r²SCAN+rVV10", "program": "dft", "energy_above_hull_meV_per_atom": 27, "magnetic_order": "none"}, "notes_on_the_results": {"notes": ["The undoped crystal's own electrons and holes change the coefficient by 10 μV/K or more up to 10¹⁹ per cm³ at 300 K, up to 10²⁰ at 600 K and up to 10²⁰ at 900 K, and the second set's often at heavier doping and lower temperature too. Those values, of which some even have their sign reversed, hang on the gap, and on giving electrons and holes the same relaxation time. r²SCAN usually makes a gap too narrow. HSE06 gives these bands a gap of 0.61 eV.", "The bands have a gap of 0.14 eV, against a gap of 0.17 eV without spin–orbit coupling. A narrow gap or an overlap can change much with the method, and these results with it.", "Within 0.3 eV of their bottom, the conduction bands have minima at the zone-boundary point k = (0, 0.5, 1) (3 valleys). Here k is in the reciprocal axes of the conventional cell. Valleys with a barrier of under 15 meV between them count as one.", "The highest power factor is sought among the dopings of 10¹⁷ to 10²¹ per cm³ that give the coefficient the carriers' own sign, and leave the Fermi level within 0.5 eV of the gap. At 600 and 900 K it is still rising at one of those limits.", "The remaining notes are on the crystal's structure and ground state.", "The crystal's relaxation moved far from the starting structure.", "The crystal lies 27 meV per atom above another structure of this formula, one from the Materials Project in space group P-3m1.", "In r²SCAN+rVV10, a gap as narrow as this crystal's is often half the real one, or less."]}, "run_times": {"this_property": ["r²SCAN single point, 2 runs (3 atoms): 5 s (196 k-points) and 6 s (722 k-points) on 4 vCPUs (AMD EPYC).", "r²SCAN single point with band energies, 2 runs (3 atoms, 432 k-points): 5 s (bands at 8 k-points) and 7 s (bands at 214 k-points) on 4 vCPUs (AMD EPYC).", "r²SCAN+SOC single point with band energies, 2 runs (3 atoms, 338 k-points): 8 s (bands at 28 k-points) and 10 s (bands at 80 k-points) on 4 vCPUs (AMD EPYC).", "r²SCAN+SOC single point with band energies, 2 runs (3 atoms, 338 k-points): 5 s (bands at 251 k-points) and 8 s (bands at 227 k-points) on 16 vCPUs (AMD EPYC).", "BoltzTraP2, band interpolation and Boltzmann transport (3 atoms, 6 bands, 546 irreducible k-points): 35 s on 4 vCPUs (AMD EPYC).", "BoltzTraP2, band interpolation and search for valleys (3 atoms, 6 bands, 546 irreducible k-points): 30 s on 4 vCPUs (AMD EPYC).", "Together these used 11 vCPU-minutes."]}}